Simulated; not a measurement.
{"formula": "GaGeSe3", "space_group": "P-31m", "property": "relaxed structure and formation energy", "method": {"name": "r²SCAN+rVV10", "program": "dft", "known_error": "On layered crystals in our tests, it missed measured formation enthalpies by 0.08 eV per atom and volumes by 1.9% on average. Its competing phases and elements may have used any of our builds. Put on one zero, their energies agreed within 0.13 meV per atom in nine of ten, but about one magnetic run in fifty ended in another state."}, "notes": ["A learned potential took the relaxation's first steps, and DFT finished it. No distortion of lower symmetry was looked for, except any that an order of spins or orbitals brings, so the crystal may be unstable against one.", "The hull is built from a list of measured and predicted phases of these elements, in the same method. Most of those were relaxed by a learned potential and then loosely by DFT, which in a few left the potential's cell as it was.", "The formation energy is relative to α-Ga, diamond Ge and trigonal Se.", "Our list of phases has no other structure of this formula, so none was compared."], "caution": "Some of these results are doubtful; see the notes after them.", "values": {"formation_energy_eV_per_atom": -0.417, "energy_above_hull_meV_per_atom": 69, "cohesive_energy_eV_per_atom": 3.46, "band_gap_eV": 0.91, "gap_is_direct": false, "least_direct_gap_eV": 1.23, "density_g_per_cm3": 5.3, "volume_Å3_per_atom": 23.76, "magnetic_order": "none", "dimensions_of_bonding": 2, "is_polar": false, "nearest_neighbours_Å": {"Ge–Ge": 2.35, "Ge–Se": 2.36, "Ga–Se": 2.64}, "neighbours": {"Ga": "6 Se at 2.64 Å [GaSe₆ octahedron, angles 84 to 100°]", "Ge": "1 Ge at 2.35 Å and 3 Se at 2.36 Å [GeSe₃, with angles of 116°]", "Se": "1 Ge at 2.36 Å and 2 Ga at 2.64 Å"}, "shortest_distances_of_other_pairs_Å": {"Ga–Ga": 3.69, "Ga–Ge": 3.88}, "lowest_mixture_of_other_formulas": [{"formula": "Ga2Se3", "space_group": "Cc", "share_of_atoms": 0.5, "formation_energy_eV_per_atom": -0.694, "structure_is_from": "the Materials Project"}, {"formula": "GeSe2", "space_group": "I-42d", "share_of_atoms": 0.3, "formation_energy_eV_per_atom": -0.301, "structure_is_from": "the Materials Project"}, {"formula": "GeSe", "space_group": "R-3m", "share_of_atoms": 0.2, "formation_energy_eV_per_atom": -0.242, "structure_is_from": "Alexandria"}], "energy_above_that_mixture_meV_per_atom": 69}, "structure": {"cell": {"a": 6.398, "c": 6.702}, "sites": [["Ga", "2c", "1/3", "2/3", 0], ["Ge", "2e", 0, 0, 0.1751], ["Se", "6k", 0.3606, 0, 0.2487]], "relaxed_in": "r²SCAN+rVV10", "before_relaxation": {"source": "a calculated one from the Alexandria database", "space_group": "P-31m", "cell": {"a": 6.481, "c": 7.319}, "sites": [["Ga", "2c", "1/3", "2/3", 0], ["Ge", "2e", 0, 0, 0.1631], ["Se", "6k", 0.3615, 0, 0.2308]]}}, "notes_on_the_results": {"notes": ["Through its 6 Se, Ga shares edges with 3 Ga, and corners with 6 Ge. Through its 3 Se, Ge shares corners with 6 Ga.", "The strongest bonds, judged by their lengths, form layers, and the shortest contact between those is Se–Se at 3.81 Å.", "The GeSe in the mixture lies 29 meV per atom below a measured form, which is in space group Pnma (COD 1528768).", "No moments survive from a start with parallel spins.", "The band gap is indirect, from a point near k = (0.28, 0.19, 0.11) to Γ. The least direct gap lies at Γ. Here k is in the reciprocal axes of the conventional cell.", "At its size, the gap in r²SCAN+rVV10 is typically 20 to 40% too narrow, by our tests, and can be under half the real one."]}, "run_times": {"relaxation_and_ground_state": ["The learned potential PET-MAD, first guess at the structure, which DFT may not use (10 atoms): 11 s on 4 vCPUs (Intel Xeon).", "r²SCAN+rVV10 single point (10 atoms, 4×4×4 k-mesh, spin-polarised): 15 s on 4 vCPUs (AMD EPYC).", "r²SCAN+rVV10 relaxation, 2 runs (10 atoms): 10 s (81 k-points, 6 steps) and 10 s (192 k-points, 2 steps) on 16 vCPUs (AMD EPYC).", "r²SCAN+rVV10 single point with band energies (10 atoms, 5×5×5 k-mesh, bands at 95 k-points): 9 s on 16 vCPUs (AMD EPYC).", "r²SCAN+rVV10 single point with band energies, 2 runs (10 atoms, 5×5×5 k-mesh): 9 s (bands at 12 k-points) and 12 s (bands at 22 k-points) on 4 vCPUs (AMD EPYC).", "Together these used 11 vCPU-minutes."]}}